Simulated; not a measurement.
{"material": "Ru in Au", "family": "solutes and stacking faults in silver and gold", "design": {"metal": "Au", "solute": "Ru"}, "subject": "A solute's effect on the intrinsic stacking fault of an fcc metal", "method": "The DFT code: r²SCAN with PAW at 420 eV and Gaussian smearing of 0.2 eV, extrapolated to none. Periodic stacks of six close-packed layers of four atoms, with and without an intrinsic fault, have their atoms relaxed in a fixed cell, on a mesh of 15×15×5 k-points, or 17×17×6 in Cu. A solute's volume comes from the stress in a cube of 108 atoms, which the learned potential PET-OMat relaxes first. It has 6×6×6 k-points, or 3×3×3 where a solute off centre leaves too little symmetry, which moved three solutes' volumes by 0.3 to 0.8 Å³. Solutes from Ti to Co, Nb to Ru and Ta to Os are given a starting spin. If PET-OMat finds that a rattle lowers any stack with the solute, all four start from its rattled minima. Those stacks, and the ones with spin in Ag or Au, have 11×11×4 k-points, or 13×13×5 in Cu.", "check_against_measurements": {"summary": "Six pure metals' faults were compared with the medians of electron microscopy's values (among them Cockayne 1971, Stobbs 1971, Jenkins 1972, Carter 1977, Mills 1989 and Balk 2001), and the ratio between two of them was about 30% off. Five solutes' slopes were 1.6 mJ/m² off for each at.%, against 2.7 for predicting no change: Sn in Ag (Ruff 1967), and in Cu, where ours were all steeper, Al (Carter 1977 and others), Mn (Phil. Mag. A 56, 161, 1987), Zn (Howie 1961) and Ge (J. Phys. Soc. Japan 18 Suppl. II, 118, 1963), the last two being single alloys of 8 to 10 at.% that we set against other studies' pure Cu. A sixth, Mg in Al (Kritzinger 1967), whose measured change is within its own error, was missed by 36. Those slopes took the pure metal as the zero. After tests in thicker stacks the third layer replaced it, and the same five are then 0.95 mJ/m² off, which is no fresh test. Differences between solutes were tested only within Cu, while nothing checks a solute in Au or the added volume.", "properties": {"slope of the stacking-fault energy": {"bar": "missed, with an error of 1.6 mJ/m² on five solutes in Cu and Ag, which is just at the bar and beats the 2.7 of predicting no change, though counting an imprecise measurement in Al would make both about 15, and the slope's zero has since been changed", "least_change_taken_as_resolved": "2.4 mJ/m² per at.%"}}}, "limits": "All is at 0 K. The solute takes the place of a metal atom and lies at random, so it doesn't gather at the fault, and whether it would dissolve or precipitate isn't tested. Each solute has six images of itself two bond lengths away in its layer, with their spins parallel. The third layer is the slope's zero, which leaves out whatever the solute does from afar, as by swelling the lattice. For six solutes in Cu, five of them picked since their third layer lay far from the pure metal's value, stacks of twelve layers gave slopes within 1.0 mJ/m² of these with their own farthest layer as the zero, and within 2.6 with the pure metal as the zero. All four slopes that were checked in Cu were 0.4 to 1.2 mJ/m² too negative, so the sign of a slope smaller than that is unsure. A solute with spin starts from one state in each cell, and no lower one is sought. In the DFT code, another start lowered the unrelaxed stack with the solute beside the fault by 0.04 to 0.06 eV for Ti in Ag, by 0.02 for V in Au, and by under 0.01 for six other pairs. There 0.01 eV is 0.4 mJ/m² in the slope, so the sign of Ti's in Ag is unsure.", "values": [{"property": "volume that one dissolved atom adds", "value": -2.459, "unit": "Å³"}, {"property": "stacking-fault energy of the pure metal", "value": 32.428, "unit": "mJ/m²"}, {"property": "slope of the stacking-fault energy", "value": 5.122, "unit": "mJ/m² per at.%"}], "report": "Au is fcc here, with a = 4.124 Å and a bulk modulus of 153 GPa.\nIn the grain, Ru (in place of one Au, 12 neighbours at 2.88 Å and the next at 4.14, +1.8 µB) changes the volume by -2.46 Å³, or -14% of one Au atom's. The learned potential PET-OMat relaxed that cell, and r²SCAN relaxed it further.\nAt 0 K, the intrinsic stacking fault of pure Au costs 32.4 mJ/m². With Ru as a quarter of the first, second or third layer from the fault, it costs 97.1, 50.1 or 41.6. In so thin a stack the solute's images can shift all three alike, so the third is taken as the zero. A random solution has the first two's differences from it on both sides of the fault, so each at.% changes the fault's energy by +5.12 mJ/m².\nRu started with a spin, and keeps 1.7 µB with no fault, and 1.8, 1.8 and 1.7 µB with one.", "cells": [{"cell": "clean grain", "dft_version": "0.2.0", "k_mesh": [6, 6, 6], "energy_eV": -1421658.4147126144, "stress_GPa": [[-0.0061, 0.0, 0.0], [0.0, -0.0061, 0.0], [0.0, 0.0, -0.0061]], "total_site_moment_bohr_magnetons": 0.0, "start_made_by": "the ideal lattice", "start_angstrom": {"symbols": ["Au", "Au", "Au", "Au", "Au", "Au", "Au", "Au", "Au", "Au", "Au", "Au", "Au", "Au", "Au", "Au", "Au", "Au", "Au", "Au", "Au", "Au", "Au", "Au", "Au", "Au", "Au", "Au", "Au", "Au", "Au", "Au", "Au", "Au", "Au", "Au", "Au", "Au", "Au", "Au", "Au", "Au", "Au", "Au", "Au", "Au", "Au", "Au", "Au", "Au", "Au", "Au", "Au", "Au", "Au", "Au", "Au", "Au", "Au", "Au", "Au", "Au", "Au", "Au", "Au", "Au", "Au", "Au", "Au", "Au", "Au", "Au", "Au", "Au", "Au", "Au", "Au", "Au", "Au", "Au", "Au", "Au", "Au", "Au", "Au", "Au", "Au", "Au", "Au", "Au", "Au", "Au", "Au", "Au", "Au", "Au", "Au", "Au", "Au", "Au", "Au", "Au", "Au", "Au", "Au", "Au", "Au", "Au"], "cell": [[12.3729, 0.0, 0.0], [0.0, 12.3729, 0.0], [0.0, 0.0, 12.3729]], "positions": [[0.0, 0.0, 0.0], [0.0, 2.06215, 2.06215], [2.06215, 0.0, 2.06215], [2.06215, 2.06215, 0.0], [0.0, 0.0, 4.1243], [0.0, 2.06215, 6.18645], [2.06215, 0.0, 6.18645], [2.06215, 2.06215, 4.1243], [0.0, 0.0, 8.2486], [0.0, 2.06215, 10.31075], [2.06215, 0.0, 10.31075], [2.06215, 2.06215, 8.2486], [0.0, 4.1243, 0.0], [0.0, 6.18645, 2.06215], [2.06215, 4.1243, 2.06215], [2.06215, 6.18645, 0.0], [0.0, 4.1243, 4.1243], [0.0, 6.18645, 6.18645], [2.06215, 4.1243, 6.18645], [2.06215, 6.18645, 4.1243], [0.0, 4.1243, 8.2486], [0.0, 6.18645, 10.31075], [2.06215, 4.1243, 10.31075], [2.06215, 6.18645, 8.2486], [0.0, 8.2486, 0.0], [0.0, 10.31075, 2.06215], [2.06215, 8.2486, 2.06215], [2.06215, 10.31075, 0.0], [0.0, 8.2486, 4.1243], [0.0, 10.31075, 6.18645], [2.06215, 8.2486, 6.18645], [2.06215, 10.31075, 4.1243], [0.0, 8.2486, 8.2486], [0.0, 10.31075, 10.31075], [2.06215, 8.2486, 10.31075], [2.06215, 10.31075, 8.2486], [4.1243, 0.0, 0.0], [4.1243, 2.06215, 2.06215], [6.18645, 0.0, 2.06215], [6.18645, 2.06215, 0.0], [4.1243, 0.0, 4.1243], [4.1243, 2.06215, 6.18645], [6.18645, 0.0, 6.18645], [6.18645, 2.06215, 4.1243], [4.1243, 0.0, 8.2486], [4.1243, 2.06215, 10.31075], [6.18645, 0.0, 10.31075], [6.18645, 2.06215, 8.2486], [4.1243, 4.1243, 0.0], [4.1243, 6.18645, 2.06215], [6.18645, 4.1243, 2.06215], [6.18645, 6.18645, 0.0], [4.1243, 4.1243, 4.1243], [4.1243, 6.18645, 6.18645], [6.18645, 4.1243, 6.18645], [6.18645, 6.18645, 4.1243], [4.1243, 4.1243, 8.2486], [4.1243, 6.18645, 10.31075], [6.18645, 4.1243, 10.31075], [6.18645, 6.18645, 8.2486], [4.1243, 8.2486, 0.0], [4.1243, 10.31075, 2.06215], [6.18645, 8.2486, 2.06215], [6.18645, 10.31075, 0.0], [4.1243, 8.2486, 4.1243], [4.1243, 10.31075, 6.18645], [6.18645, 8.2486, 6.18645], [6.18645, 10.31075, 4.1243], [4.1243, 8.2486, 8.2486], [4.1243, 10.31075, 10.31075], [6.18645, 8.2486, 10.31075], [6.18645, 10.31075, 8.2486], [8.2486, 0.0, 0.0], [8.2486, 2.06215, 2.06215], [10.31075, 0.0, 2.06215], [10.31075, 2.06215, 0.0], [8.2486, 0.0, 4.1243], [8.2486, 2.06215, 6.18645], [10.31075, 0.0, 6.18645], [10.31075, 2.06215, 4.1243], [8.2486, 0.0, 8.2486], [8.2486, 2.06215, 10.31075], [10.31075, 0.0, 10.31075], [10.31075, 2.06215, 8.2486], [8.2486, 4.1243, 0.0], [8.2486, 6.18645, 2.06215], [10.31075, 4.1243, 2.06215], [10.31075, 6.18645, 0.0], [8.2486, 4.1243, 4.1243], [8.2486, 6.18645, 6.18645], [10.31075, 4.1243, 6.18645], [10.31075, 6.18645, 4.1243], [8.2486, 4.1243, 8.2486], [8.2486, 6.18645, 10.31075], [10.31075, 4.1243, 10.31075], [10.31075, 6.18645, 8.2486], [8.2486, 8.2486, 0.0], [8.2486, 10.31075, 2.06215], [10.31075, 8.2486, 2.06215], [10.31075, 10.31075, 0.0], [8.2486, 8.2486, 4.1243], [8.2486, 10.31075, 6.18645], [10.31075, 8.2486, 6.18645], [10.31075, 10.31075, 4.1243], [8.2486, 8.2486, 8.2486], [8.2486, 10.31075, 10.31075], [10.31075, 8.2486, 10.31075], [10.31075, 10.31075, 8.2486]]}, "relaxed_by_dft_angstrom": {"symbols": ["Au", "Au", "Au", "Au", "Au", "Au", "Au", "Au", "Au", "Au", "Au", "Au", "Au", "Au", "Au", "Au", "Au", "Au", "Au", "Au", "Au", "Au", "Au", "Au", "Au", "Au", "Au", "Au", "Au", "Au", "Au", "Au", "Au", "Au", "Au", "Au", "Au", "Au", "Au", "Au", "Au", "Au", "Au", "Au", "Au", "Au", "Au", "Au", "Au", "Au", "Au", "Au", "Au", "Au", "Au", "Au", "Au", "Au", "Au", "Au", "Au", "Au", "Au", "Au", "Au", "Au", "Au", "Au", "Au", "Au", "Au", "Au", "Au", "Au", "Au", "Au", "Au", "Au", "Au", "Au", "Au", "Au", "Au", "Au", "Au", "Au", "Au", "Au", "Au", "Au", "Au", "Au", "Au", "Au", "Au", "Au", "Au", "Au", "Au", "Au", "Au", "Au", "Au", "Au", "Au", "Au", "Au", "Au"], "cell": [[12.3729, 0.0, 0.0], [0.0, 12.3729, 0.0], [0.0, 0.0, 12.3729]], "positions": [[0.0, 0.0, 0.0], [0.0, 2.06215, 2.06215], [2.06215, 0.0, 2.06215], [2.06215, 2.06215, 0.0], [0.0, 0.0, 4.1243], [0.0, 2.06215, 6.18645], [2.06215, 0.0, 6.18645], [2.06215, 2.06215, 4.1243], [0.0, 0.0, 8.2486], [0.0, 2.06215, 10.31075], [2.06215, 0.0, 10.31075], [2.06215, 2.06215, 8.2486], [0.0, 4.1243, 0.0], [0.0, 6.18645, 2.06215], [2.06215, 4.1243, 2.06215], [2.06215, 6.18645, 0.0], [0.0, 4.1243, 4.1243], [0.0, 6.18645, 6.18645], [2.06215, 4.1243, 6.18645], [2.06215, 6.18645, 4.1243], [0.0, 4.1243, 8.2486], [0.0, 6.18645, 10.31075], [2.06215, 4.1243, 10.31075], [2.06215, 6.18645, 8.2486], [0.0, 8.2486, 0.0], [0.0, 10.31075, 2.06215], [2.06215, 8.2486, 2.06215], [2.06215, 10.31075, 0.0], [0.0, 8.2486, 4.1243], [0.0, 10.31075, 6.18645], [2.06215, 8.2486, 6.18645], [2.06215, 10.31075, 4.1243], [0.0, 8.2486, 8.2486], [0.0, 10.31075, 10.31075], [2.06215, 8.2486, 10.31075], [2.06215, 10.31075, 8.2486], [4.1243, 0.0, 0.0], [4.1243, 2.06215, 2.06215], [6.18645, 0.0, 2.06215], [6.18645, 2.06215, 0.0], [4.1243, 0.0, 4.1243], [4.1243, 2.06215, 6.18645], [6.18645, 0.0, 6.18645], [6.18645, 2.06215, 4.1243], [4.1243, 0.0, 8.2486], [4.1243, 2.06215, 10.31075], [6.18645, 0.0, 10.31075], [6.18645, 2.06215, 8.2486], [4.1243, 4.1243, 0.0], [4.1243, 6.18645, 2.06215], [6.18645, 4.1243, 2.06215], [6.18645, 6.18645, 0.0], [4.1243, 4.1243, 4.1243], [4.1243, 6.18645, 6.18645], [6.18645, 4.1243, 6.18645], [6.18645, 6.18645, 4.1243], [4.1243, 4.1243, 8.2486], [4.1243, 6.18645, 10.31075], [6.18645, 4.1243, 10.31075], [6.18645, 6.18645, 8.2486], [4.1243, 8.2486, 0.0], [4.1243, 10.31075, 2.06215], [6.18645, 8.2486, 2.06215], [6.18645, 10.31075, 0.0], [4.1243, 8.2486, 4.1243], [4.1243, 10.31075, 6.18645], [6.18645, 8.2486, 6.18645], [6.18645, 10.31075, 4.1243], [4.1243, 8.2486, 8.2486], [4.1243, 10.31075, 10.31075], [6.18645, 8.2486, 10.31075], [6.18645, 10.31075, 8.2486], [8.2486, 0.0, 0.0], [8.2486, 2.06215, 2.06215], [10.31075, 0.0, 2.06215], [10.31075, 2.06215, 0.0], [8.2486, 0.0, 4.1243], [8.2486, 2.06215, 6.18645], [10.31075, 0.0, 6.18645], [10.31075, 2.06215, 4.1243], [8.2486, 0.0, 8.2486], [8.2486, 2.06215, 10.31075], [10.31075, 0.0, 10.31075], [10.31075, 2.06215, 8.2486], [8.2486, 4.1243, 0.0], [8.2486, 6.18645, 2.06215], [10.31075, 4.1243, 2.06215], [10.31075, 6.18645, 0.0], [8.2486, 4.1243, 4.1243], [8.2486, 6.18645, 6.18645], [10.31075, 4.1243, 6.18645], [10.31075, 6.18645, 4.1243], [8.2486, 4.1243, 8.2486], [8.2486, 6.18645, 10.31075], [10.31075, 4.1243, 10.31075], [10.31075, 6.18645, 8.2486], [8.2486, 8.2486, 0.0], [8.2486, 10.31075, 2.06215], [10.31075, 8.2486, 2.06215], [10.31075, 10.31075, 0.0], [8.2486, 8.2486, 4.1243], [8.2486, 10.31075, 6.18645], [10.31075, 8.2486, 6.18645], [10.31075, 10.31075, 4.1243], [8.2486, 8.2486, 8.2486], [8.2486, 10.31075, 10.31075], [10.31075, 8.2486, 10.31075], [10.31075, 10.31075, 8.2486]]}}, {"cell": "grain with one Ru", "site": "in place of one Au, 12 neighbours at 2.88 Å and the next at 4.14, +1.8 µB", "energy_from_the_grain_eV": 0.0, "dft_version": "0.2.0", "k_mesh": [6, 6, 6], "energy_eV": -1414384.2320673289, "stress_GPa": [[0.1923, -0.0, -0.0], [-0.0, 0.1923, -0.0], [-0.0, -0.0, 0.1923]], "total_site_moment_bohr_magnetons": 1.8, "start_made_by": "relaxation in the learned potential PET-OMat", "start_angstrom": {"symbols": ["Ru", "Au", "Au", "Au", "Au", "Au", "Au", "Au", "Au", "Au", "Au", "Au", "Au", "Au", "Au", "Au", "Au", "Au", "Au", "Au", "Au", "Au", "Au", "Au", "Au", "Au", "Au", "Au", "Au", "Au", "Au", "Au", "Au", "Au", "Au", "Au", "Au", "Au", "Au", "Au", "Au", "Au", "Au", "Au", "Au", "Au", "Au", "Au", "Au", "Au", "Au", "Au", "Au", "Au", "Au", "Au", "Au", "Au", "Au", "Au", "Au", "Au", "Au", "Au", "Au", "Au", "Au", "Au", "Au", "Au", "Au", "Au", "Au", "Au", "Au", "Au", "Au", "Au", "Au", "Au", "Au", "Au", "Au", "Au", "Au", "Au", "Au", "Au", "Au", "Au", "Au", "Au", "Au", "Au", "Au", "Au", "Au", "Au", "Au", "Au", "Au", "Au", "Au", "Au", "Au", "Au", "Au", "Au"], "cell": [[12.3729, 0.0, 0.0], [0.0, 12.3729, 0.0], [0.0, 0.0, 12.3729]], "positions": [[0.001141, 0.002503, 0.005775], [0.001141, 2.033217, 2.036489], [2.031855, 0.002503, 2.036489], [2.031855, 2.033217, 0.005775], [0.001141, 0.002503, 4.154244], [0.001141, 2.073507, 6.192225], [2.072145, 0.002503, 6.192225], [2.058412, 2.059774, 4.123695], [0.001141, 0.002503, 8.230207], [0.001141, 2.033217, 10.347962], [2.031855, 0.002503, 10.347962], [2.058412, 2.059774, 8.260755], [0.001141, 4.150972, 0.005775], [0.001141, 6.188953, 2.076779], [2.058412, 4.120423, 2.063046], [2.072145, 6.188953, 0.005775], [0.001141, 4.112281, 4.115553], [0.001141, 6.188953, 6.192225], [2.061521, 4.126973, 6.192225], [2.061521, 6.188953, 4.130245], [0.001141, 4.112281, 8.268897], [0.001141, 6.188953, 10.307672], [2.058412, 4.120423, 10.321405], [2.061521, 6.188953, 8.254205], [0.001141, 8.226935, 0.005775], [0.001141, 10.34469, 2.036489], [2.058412, 8.257483, 2.063046], [2.031855, 10.34469, 0.005775], [0.001141, 8.265625, 4.115553], [0.001141, 10.3044, 6.192225], [2.061521, 8.250933, 6.192225], [2.058412, 10.318133, 4.123695], [0.001141, 8.265625, 8.268897], [0.001141, 10.34469, 10.347962], [2.058412, 8.257483, 10.321405], [2.058412, 10.318133, 8.260755], [4.14961, 0.002503, 0.005775], [4.119061, 2.059774, 2.063046], [6.187591, 0.002503, 2.076779], [6.187591, 2.073507, 0.005775], [4.11092, 0.002503, 4.115553], [4.125611, 2.062883, 6.192225], [6.187591, 0.002503, 6.192225], [6.187591, 2.062883, 4.130245], [4.11092, 0.002503, 8.268897], [4.119061, 2.059774, 10.321405], [6.187591, 0.002503, 10.307672], [6.187591, 2.062883, 8.254205], [4.11092, 4.112281, 0.005775], [4.125611, 6.188953, 2.066155], [6.187591, 4.126973, 2.066155], [6.187591, 6.188953, 0.005775], [4.122192, 4.123554, 4.126826], [4.124878, 6.188953, 6.192225], [6.187591, 4.126239, 6.192225], [6.187591, 6.188953, 4.129512], [4.122192, 4.123554, 8.257625], [4.125611, 6.188953, 10.318296], [6.187591, 4.126973, 10.318296], [6.187591, 6.188953, 8.254939], [4.11092, 8.265625, 0.005775], [4.119061, 10.318133, 2.063046], [6.187591, 8.250933, 2.066155], [6.187591, 10.3044, 0.005775], [4.122192, 8.254353, 4.126826], [4.125611, 10.315024, 6.192225], [6.187591, 8.251667, 6.192225], [6.187591, 10.315024, 4.130245], [4.122192, 8.254353, 8.257625], [4.119061, 10.318133, 10.321405], [6.187591, 8.250933, 10.318296], [6.187591, 10.315024, 8.254205], [8.225573, 0.002503, 0.005775], [8.256122, 2.059774, 2.063046], [10.343328, 0.002503, 2.036489], [10.343328, 2.033217, 0.005775], [8.264263, 0.002503, 4.115553], [8.249572, 2.062883, 6.192225], [10.303038, 0.002503, 6.192225], [10.316771, 2.059774, 4.123695], [8.264263, 0.002503, 8.268897], [8.256122, 2.059774, 10.321405], [10.343328, 0.002503, 10.347962], [10.316771, 2.059774, 8.260755], [8.264263, 4.112281, 0.005775], [8.249572, 6.188953, 2.066155], [10.316771, 4.120423, 2.063046], [10.303038, 6.188953, 0.005775], [8.252991, 4.123554, 4.126826], [8.250305, 6.188953, 6.192225], [10.313662, 4.126973, 6.192225], [10.313662, 6.188953, 4.130245], [8.252991, 4.123554, 8.257625], [8.249572, 6.188953, 10.318296], [10.316771, 4.120423, 10.321405], [10.313662, 6.188953, 8.254205], [8.264263, 8.265625, 0.005775], [8.256122, 10.318133, 2.063046], [10.316771, 8.257483, 2.063046], [10.343328, 10.34469, 0.005775], [8.252991, 8.254353, 4.126826], [8.249572, 10.315024, 6.192225], [10.313662, 8.250933, 6.192225], [10.316771, 10.318133, 4.123695], [8.252991, 8.254353, 8.257625], [8.256122, 10.318133, 10.321405], [10.316771, 8.257483, 10.321405], [10.316771, 10.318133, 8.260755]]}, "relaxed_by_dft_angstrom": {"symbols": ["Ru", "Au", "Au", "Au", "Au", "Au", "Au", "Au", "Au", "Au", "Au", "Au", "Au", "Au", "Au", "Au", "Au", "Au", "Au", "Au", "Au", "Au", "Au", "Au", "Au", "Au", "Au", "Au", "Au", "Au", "Au", "Au", "Au", "Au", "Au", "Au", "Au", "Au", "Au", "Au", "Au", "Au", "Au", "Au", "Au", "Au", "Au", "Au", "Au", "Au", "Au", "Au", "Au", "Au", "Au", "Au", "Au", "Au", "Au", "Au", "Au", "Au", "Au", "Au", "Au", "Au", "Au", "Au", "Au", "Au", "Au", "Au", "Au", "Au", "Au", "Au", "Au", "Au", "Au", "Au", "Au", "Au", "Au", "Au", "Au", "Au", "Au", "Au", "Au", "Au", "Au", "Au", "Au", "Au", "Au", "Au", "Au", "Au", "Au", "Au", "Au", "Au", "Au", "Au", "Au", "Au", "Au", "Au"], "cell": [[12.3729, 0.0, 0.0], [0.0, 12.3729, 0.0], [0.0, 0.0, 12.3729]], "positions": [[0.001141, 0.002503, 0.005775], [0.001141, 2.040098, 2.04337], [2.038736, 0.002503, 2.04337], [2.038736, 2.040098, 0.005775], [0.001141, 0.002503, 4.143557], [0.001141, 2.068406, 6.192225], [2.067045, 0.002503, 6.192225], [2.06075, 2.062112, 4.125516], [0.001141, 0.002503, 8.240893], [0.001141, 2.040098, 10.341081], [2.038736, 0.002503, 10.341081], [2.06075, 2.062112, 8.258935], [0.001141, 4.140285, 0.005775], [0.001141, 6.188953, 2.071678], [2.06075, 4.122244, 2.065384], [2.067045, 6.188953, 0.005775], [0.001141, 4.116732, 4.120004], [0.001141, 6.188953, 6.192225], [2.060887, 4.126453, 6.192225], [2.060887, 6.188953, 4.129725], [0.001141, 4.116732, 8.264446], [0.001141, 6.188953, 10.312772], [2.06075, 4.122244, 10.319066], [2.060887, 6.188953, 8.254725], [0.001141, 8.237621, 0.005775], [0.001141, 10.337809, 2.04337], [2.06075, 8.255663, 2.065384], [2.038736, 10.337809, 0.005775], [0.001141, 8.261174, 4.120004], [0.001141, 10.3095, 6.192225], [2.060887, 8.251453, 6.192225], [2.06075, 10.315794, 4.125516], [0.001141, 8.261174, 8.264446], [0.001141, 10.337809, 10.341081], [2.06075, 8.255663, 10.319066], [2.06075, 10.315794, 8.258935], [4.138924, 0.002503, 0.005775], [4.120882, 2.062112, 2.065384], [6.187591, 0.002503, 2.071678], [6.187591, 2.068406, 0.005775], [4.11537, 0.002503, 4.120004], [4.125092, 2.062249, 6.192225], [6.187591, 0.002503, 6.192225], [6.187591, 2.062249, 4.129725], [4.11537, 0.002503, 8.264446], [4.120882, 2.062112, 10.319066], [6.187591, 0.002503, 10.312772], [6.187591, 2.062249, 8.254725], [4.11537, 4.116732, 0.005775], [4.125092, 6.188953, 2.065521], [6.187591, 4.126453, 2.065521], [6.187591, 6.188953, 0.005775], [4.124526, 4.125888, 4.12916], [4.124055, 6.188953, 6.192225], [6.187591, 4.125417, 6.192225], [6.187591, 6.188953, 4.128689], [4.124526, 4.125888, 8.25529], [4.125092, 6.188953, 10.31893], [6.187591, 4.126453, 10.31893], [6.187591, 6.188953, 8.255762], [4.11537, 8.261174, 0.005775], [4.120882, 10.315794, 2.065384], [6.187591, 8.251453, 2.065521], [6.187591, 10.3095, 0.005775], [4.124526, 8.252018, 4.12916], [4.125092, 10.315658, 6.192225], [6.187591, 8.25249, 6.192225], [6.187591, 10.315658, 4.129725], [4.124526, 8.252018, 8.25529], [4.120882, 10.315794, 10.319066], [6.187591, 8.251453, 10.31893], [6.187591, 10.315658, 8.254725], [8.236259, 0.002503, 0.005775], [8.254301, 2.062112, 2.065384], [10.336447, 0.002503, 2.04337], [10.336447, 2.040098, 0.005775], [8.259812, 0.002503, 4.120004], [8.250091, 2.062249, 6.192225], [10.308138, 0.002503, 6.192225], [10.314432, 2.062112, 4.125516], [8.259812, 0.002503, 8.264446], [8.254301, 2.062112, 10.319066], [10.336447, 0.002503, 10.341081], [10.314432, 2.062112, 8.258935], [8.259812, 4.116732, 0.005775], [8.250091, 6.188953, 2.065521], [10.314432, 4.122244, 2.065384], [10.308138, 6.188953, 0.005775], [8.250656, 4.125888, 4.12916], [8.251128, 6.188953, 6.192225], [10.314296, 4.126453, 6.192225], [10.314296, 6.188953, 4.129725], [8.250656, 4.125888, 8.25529], [8.250091, 6.188953, 10.31893], [10.314432, 4.122244, 10.319066], [10.314296, 6.188953, 8.254725], [8.259812, 8.261174, 0.005775], [8.254301, 10.315794, 2.065384], [10.314432, 8.255663, 2.065384], [10.336447, 10.337809, 0.005775], [8.250656, 8.252018, 4.12916], [8.250091, 10.315658, 6.192225], [10.314296, 8.251453, 6.192225], [10.314432, 10.315794, 4.125516], [8.250656, 8.252018, 8.25529], [8.254301, 10.315794, 10.319066], [10.314432, 8.255663, 10.319066], [10.314432, 10.315794, 8.258935]]}}, {"cell": "close-packed stack, pure, with no fault", "dft_version": "0.2.0", "k_mesh": [15, 15, 5], "energy_eV": -315924.10330173257, "stress_GPa": [[-0.015, 0.0, -0.0], [0.0, -0.015, -0.0], [-0.0, -0.0, -0.097]], "total_site_moment_bohr_magnetons": 0.0, "start_made_by": "the ideal lattice", "start_angstrom": {"symbols": ["Au", "Au", "Au", "Au", "Au", "Au", "Au", "Au", "Au", "Au", "Au", "Au", "Au", "Au", "Au", "Au", "Au", "Au", "Au", "Au", "Au", "Au", "Au", "Au"], "cell": [[5.832217, -0.0, -0.0], [2.916108, 5.050848, -0.0], [0.0, -0.0, 14.285955]], "positions": [[0.0, 0.0, 0.0], [1.458054, 2.525424, -0.0], [2.916108, -0.0, -0.0], [4.374163, 2.525424, -0.0], [1.458054, 0.841808, 2.380993], [2.916108, 3.367232, 2.380993], [4.374163, 0.841808, 2.380993], [5.832217, 3.367232, 2.380993], [2.916108, 1.683616, 4.761985], [4.374163, 4.20904, 4.761985], [5.832217, 1.683616, 4.761985], [7.290271, 4.20904, 4.761985], [4.374163, 2.525424, 7.142978], [2.916108, -0.0, 7.142978], [1.458054, 2.525424, 7.142978], [-0.0, -0.0, 7.142978], [5.832217, 3.367232, 9.52397], [4.374163, 0.841808, 9.52397], [2.916108, 3.367232, 9.52397], [1.458054, 0.841808, 9.52397], [7.290271, 4.20904, 11.904963], [5.832217, 1.683616, 11.904963], [4.374163, 4.20904, 11.904963], [2.916108, 1.683616, 11.904963]]}, "relaxed_by_dft_angstrom": {"symbols": ["Au", "Au", "Au", "Au", "Au", "Au", "Au", "Au", "Au", "Au", "Au", "Au", "Au", "Au", "Au", "Au", "Au", "Au", "Au", "Au", "Au", "Au", "Au", "Au"], "cell": [[5.832217, 0.0, 0.0], [2.916108, 5.050848, 0.0], [0.0, 0.0, 14.285955]], "positions": [[0.0, 0.0, 0.0], [1.458054, 2.525424, 0.0], [2.916109, 0.0, 0.0], [4.374163, 2.525424, 0.0], [1.458054, 0.841808, 2.380993], [2.916108, 3.367232, 2.380993], [4.374163, 0.841808, 2.380993], [5.832217, 3.367232, 2.380993], [2.916108, 1.683616, 4.761985], [4.374162, 4.20904, 4.761985], [5.832217, 1.683616, 4.761985], [7.290271, 4.20904, 4.761985], [4.374163, 2.525424, 7.142978], [2.916109, 0.0, 7.142978], [1.458054, 2.525424, 7.142978], [0.0, 0.0, 7.142978], [5.832217, 3.367232, 9.52397], [4.374163, 0.841808, 9.52397], [2.916108, 3.367232, 9.52397], [1.458054, 0.841808, 9.52397], [7.290271, 4.20904, 11.904963], [5.832217, 1.683616, 11.904963], [4.374162, 4.20904, 11.904963], [2.916108, 1.683616, 11.904963]]}}, {"cell": "close-packed stack, pure, with a fault", "dft_version": "0.2.0", "k_mesh": [15, 15, 5], "energy_eV": -315924.04367956345, "stress_GPa": [[0.1428, 0.0055, 0.0061], [0.0055, 0.1492, -0.0035], [0.0061, -0.0035, -0.6227]], "total_site_moment_bohr_magnetons": 0.0, "start_made_by": "the ideal lattice", "start_angstrom": {"symbols": ["Au", "Au", "Au", "Au", "Au", "Au", "Au", "Au", "Au", "Au", "Au", "Au", "Au", "Au", "Au", "Au", "Au", "Au", "Au", "Au", "Au", "Au", "Au", "Au"], "cell": [[5.832217, -0.0, -0.0], [2.916108, 5.050848, -0.0], [-1.458054, 0.841808, 14.285955]], "positions": [[0.0, 0.0, 0.0], [1.458054, 2.525424, -0.0], [2.916108, -0.0, -0.0], [4.374163, 2.525424, -0.0], [1.458054, 0.841808, 2.380993], [2.916108, 3.367232, 2.380993], [4.374163, 0.841808, 2.380993], [5.832217, 3.367232, 2.380993], [2.916108, 1.683616, 4.761985], [4.374163, 4.20904, 4.761985], [5.832217, 1.683616, 4.761985], [7.290271, 4.20904, 4.761985], [4.374163, 2.525424, 7.142978], [5.832217, 5.050848, 7.142978], [1.458054, 2.525424, 7.142978], [2.916108, 5.050848, 7.142978], [5.832217, 3.367232, 9.52397], [4.374163, 0.841808, 9.52397], [2.916108, 3.367232, 9.52397], [1.458054, 0.841808, 9.52397], [1.458054, 4.20904, 11.904963], [0.0, 1.683616, 11.904963], [4.374163, 4.20904, 11.904963], [2.916108, 1.683616, 11.904963]]}, "relaxed_by_dft_angstrom": {"symbols": ["Au", "Au", "Au", "Au", "Au", "Au", "Au", "Au", "Au", "Au", "Au", "Au", "Au", "Au", "Au", "Au", "Au", "Au", "Au", "Au", "Au", "Au", "Au", "Au"], "cell": [[5.832217, 0.0, 0.0], [2.916108, 5.050848, 0.0], [-1.458054, 0.841808, 14.285955]], "positions": [[-7.6e-05, 4.4e-05, 0.008715], [1.457978, 2.525468, 0.008715], [2.916033, 4.4e-05, 0.008715], [4.374087, 2.525468, 0.008715], [1.45807, 0.841799, 2.394103], [2.916124, 3.367223, 2.394103], [4.374178, 0.841799, 2.394103], [5.832232, 3.367223, 2.394103], [2.916099, 1.683621, 4.766628], [4.374153, 4.209045, 4.766628], [5.832208, 1.683621, 4.766628], [7.290262, 4.209045, 4.766628], [4.374172, 2.525419, 7.138335], [5.832226, 5.050843, 7.138335], [1.458063, 2.525419, 7.138335], [2.916117, 5.050843, 7.138335], [5.832201, 3.367241, 9.51086], [4.374147, 0.841817, 9.51086], [2.916093, 3.367241, 9.51086], [1.458039, 0.841817, 9.51086], [1.45813, 4.208996, 11.896248], [7.6e-05, 1.683572, 11.896248], [4.374238, 4.208996, 11.896248], [2.916184, 1.683572, 11.896248]]}}, {"cell": "close-packed stack, one Ru, with no fault", "dft_version": "0.2.0", "k_mesh": [11, 11, 4], "energy_eV": -308649.8087664721, "stress_GPa": [[-0.2335, 0.0, -0.0], [0.0, -0.2335, 0.0], [-0.0, 0.0, 0.1343]], "total_site_moment_bohr_magnetons": 1.74, "start_made_by": "the ideal lattice", "start_angstrom": {"symbols": ["Ru", "Au", "Au", "Au", "Au", "Au", "Au", "Au", "Au", "Au", "Au", "Au", "Au", "Au", "Au", "Au", "Au", "Au", "Au", "Au", "Au", "Au", "Au", "Au"], "cell": [[5.820903, 0.0, 0.0], [2.910452, 5.04105, 0.0], [0.0, 0.0, 14.258242]], "positions": [[0.0, 0.0, 0.0], [1.455226, 2.520525, 0.0], [2.910452, 0.0, 0.0], [4.365677, 2.520525, 0.0], [1.455226, 0.840175, 2.376374], [2.910452, 3.3607, 2.376374], [4.365677, 0.840175, 2.376374], [5.820903, 3.3607, 2.376374], [2.910452, 1.68035, 4.752747], [4.365677, 4.200875, 4.752747], [5.820903, 1.68035, 4.752747], [7.276129, 4.200875, 4.752747], [4.365677, 2.520525, 7.129121], [2.910452, 0.0, 7.129121], [1.455226, 2.520525, 7.129121], [-0.0, 0.0, 7.129121], [5.820903, 3.3607, 9.505495], [4.365677, 0.840175, 9.505495], [2.910452, 3.3607, 9.505495], [1.455226, 0.840175, 9.505495], [7.276129, 4.200875, 11.881869], [5.820903, 1.68035, 11.881869], [4.365677, 4.200875, 11.881869], [2.910452, 1.68035, 11.881869]]}, "relaxed_by_dft_angstrom": {"symbols": ["Ru", "Au", "Au", "Au", "Au", "Au", "Au", "Au", "Au", "Au", "Au", "Au", "Au", "Au", "Au", "Au", "Au", "Au", "Au", "Au", "Au", "Au", "Au", "Au"], "cell": [[5.820903, 0.0, 0.0], [2.910452, 5.04105, 0.0], [0.0, 0.0, 14.258242]], "positions": [[-0.0, -0.0, 0.0], [1.455226, 2.520525, 0.0], [2.910451, -0.0, 0.0], [4.365677, 2.520525, 0.0], [1.442351, 0.832742, 2.335849], [2.910452, 3.375566, 2.335849], [4.378552, 0.832742, 2.335849], [5.820903, 3.3607, 2.395445], [2.910452, 1.68035, 4.716787], [4.362805, 4.202534, 4.747821], [5.820903, 1.677033, 4.747821], [7.279002, 4.202534, 4.747821], [4.365677, 2.520525, 7.129121], [2.910451, -0.0, 7.129121], [1.455226, 2.520525, 7.129121], [-0.0, -0.0, 7.129121], [5.820903, 3.3607, 9.541456], [4.36855, 0.838516, 9.510422], [2.910452, 3.364017, 9.510422], [1.452353, 0.838516, 9.510422], [7.289004, 4.208308, 11.922394], [5.820903, 1.665484, 11.922394], [4.352803, 4.208308, 11.922394], [2.910452, 1.68035, 11.862797]]}}, {"cell": "close-packed stack, one Ru in layer 1 from a fault", "dft_version": "0.2.0", "k_mesh": [11, 11, 4], "energy_eV": -308649.6308833289, "stress_GPa": [[0.1199, 0.0146, -0.0455], [0.0146, 0.1368, 0.0263], [-0.0455, 0.0263, -0.4368]], "total_site_moment_bohr_magnetons": 1.94, "start_made_by": "the ideal lattice", "start_angstrom": {"symbols": ["Ru", "Au", "Au", "Au", "Au", "Au", "Au", "Au", "Au", "Au", "Au", "Au", "Au", "Au", "Au", "Au", "Au", "Au", "Au", "Au", "Au", "Au", "Au", "Au"], "cell": [[5.820903, 0.0, 0.0], [2.910452, 5.04105, 0.0], [-1.455226, 0.840175, 14.258242]], "positions": [[0.0, 0.0, 0.0], [1.455226, 2.520525, 0.0], [2.910452, 0.0, 0.0], [4.365677, 2.520525, 0.0], [1.455226, 0.840175, 2.376374], [2.910452, 3.3607, 2.376374], [4.365677, 0.840175, 2.376374], [5.820903, 3.3607, 2.376374], [2.910452, 1.68035, 4.752747], [4.365677, 4.200875, 4.752747], [5.820903, 1.68035, 4.752747], [7.276129, 4.200875, 4.752747], [4.365677, 2.520525, 7.129121], [5.820903, 5.04105, 7.129121], [1.455226, 2.520525, 7.129121], [2.910452, 5.04105, 7.129121], [5.820903, 3.3607, 9.505495], [4.365677, 0.840175, 9.505495], [2.910452, 3.3607, 9.505495], [1.455226, 0.840175, 9.505495], [1.455226, 4.200875, 11.881869], [0.0, 1.68035, 11.881869], [4.365677, 4.200875, 11.881869], [2.910452, 1.68035, 11.881869]]}, "relaxed_by_dft_angstrom": {"symbols": ["Ru", "Au", "Au", "Au", "Au", "Au", "Au", "Au", "Au", "Au", "Au", "Au", "Au", "Au", "Au", "Au", "Au", "Au", "Au", "Au", "Au", "Au", "Au", "Au"], "cell": [[5.820903, 0.0, 0.0], [2.910452, 5.04105, 0.0], [-1.455226, 0.840175, 14.258242]], "positions": [[-0.003553, 0.002051, 0.007776], [1.454779, 2.520783, 0.00818], [2.907613, 0.002993, 0.008307], [4.361667, 2.521487, 0.008307], [1.435843, 0.834212, 2.351535], [2.905924, 3.380468, 2.351535], [4.372847, 0.836036, 2.349179], [5.816034, 3.363511, 2.396755], [2.906506, 1.682628, 4.72409], [4.362191, 4.202888, 4.756697], [5.817632, 1.680413, 4.74958], [7.274439, 4.203676, 4.74958], [4.364883, 2.518618, 7.125461], [5.822157, 5.042692, 7.125461], [1.456701, 2.519673, 7.122199], [2.909841, 5.041403, 7.12622], [5.828521, 3.356302, 9.507797], [4.370231, 0.837546, 9.503591], [2.909458, 3.355336, 9.505199], [1.459374, 0.843717, 9.505199], [1.46214, 4.212304, 11.910367], [-0.006441, 1.668647, 11.910367], [4.371387, 4.197579, 11.869082], [2.932472, 1.667636, 11.909959]]}}, {"cell": "close-packed stack, one Ru in layer 2 from a fault", "dft_version": "0.2.0", "k_mesh": [11, 11, 4], "energy_eV": -308649.71707908355, "stress_GPa": [[-0.1096, -0.0108, -0.0858], [-0.0108, -0.1221, 0.0495], [-0.0858, 0.0495, -0.3736]], "total_site_moment_bohr_magnetons": 1.89, "start_made_by": "the ideal lattice", "start_angstrom": {"symbols": ["Au", "Au", "Au", "Au", "Ru", "Au", "Au", "Au", "Au", "Au", "Au", "Au", "Au", "Au", "Au", "Au", "Au", "Au", "Au", "Au", "Au", "Au", "Au", "Au"], "cell": [[5.820903, 0.0, 0.0], [2.910452, 5.04105, 0.0], [-1.455226, 0.840175, 14.258242]], "positions": [[0.0, 0.0, 0.0], [1.455226, 2.520525, 0.0], [2.910452, 0.0, 0.0], [4.365677, 2.520525, 0.0], [1.455226, 0.840175, 2.376374], [2.910452, 3.3607, 2.376374], [4.365677, 0.840175, 2.376374], [5.820903, 3.3607, 2.376374], [2.910452, 1.68035, 4.752747], [4.365677, 4.200875, 4.752747], [5.820903, 1.68035, 4.752747], [7.276129, 4.200875, 4.752747], [4.365677, 2.520525, 7.129121], [5.820903, 5.04105, 7.129121], [1.455226, 2.520525, 7.129121], [2.910452, 5.04105, 7.129121], [5.820903, 3.3607, 9.505495], [4.365677, 0.840175, 9.505495], [2.910452, 3.3607, 9.505495], [1.455226, 0.840175, 9.505495], [1.455226, 4.200875, 11.881869], [0.0, 1.68035, 11.881869], [4.365677, 4.200875, 11.881869], [2.910452, 1.68035, 11.881869]]}, "relaxed_by_dft_angstrom": {"symbols": ["Au", "Au", "Au", "Au", "Ru", "Au", "Au", "Au", "Au", "Au", "Au", "Au", "Au", "Au", "Au", "Au", "Au", "Au", "Au", "Au", "Au", "Au", "Au", "Au"], "cell": [[5.820903, 0.0, 0.0], [2.910452, 5.04105, 0.0], [-1.455226, 0.840175, 14.258242]], "positions": [[0.011681, 0.009128, 0.045125], [1.453162, 2.505845, 0.045125], [2.895742, 0.008493, 0.047341], [4.364819, 2.521021, -0.006649], [1.453223, 0.841331, 2.391093], [2.907907, 3.362169, 2.386858], [4.363769, 0.840882, 2.388284], [5.819337, 3.361999, 2.388284], [2.895742, 1.673986, 4.718698], [4.363834, 4.216796, 4.718698], [5.831356, 1.674315, 4.71875], [7.273114, 4.202616, 4.772997], [4.364357, 2.521288, 7.090614], [5.818794, 5.042268, 7.124268], [1.456343, 2.518311, 7.118781], [2.912928, 5.04119, 7.118781], [5.820747, 3.356271, 9.489853], [4.369435, 0.842525, 9.489853], [2.914171, 3.358553, 9.500685], [1.455731, 0.839883, 9.492151], [1.452748, 4.202306, 11.88446], [0.004784, 1.677588, 11.884394], [4.375125, 4.202467, 11.886991], [2.913797, 1.671372, 11.886991]]}}, {"cell": "close-packed stack, one Ru in layer 3 from a fault", "dft_version": "0.2.0", "k_mesh": [11, 11, 4], "energy_eV": -308649.73260774213, "stress_GPa": [[-0.0976, -0.0151, -0.0928], [-0.0151, -0.1151, 0.0536], [-0.0928, 0.0536, -0.304]], "total_site_moment_bohr_magnetons": 1.84, "start_made_by": "the ideal lattice", "start_angstrom": {"symbols": ["Au", "Au", "Au", "Au", "Au", "Au", "Au", "Au", "Ru", "Au", "Au", "Au", "Au", "Au", "Au", "Au", "Au", "Au", "Au", "Au", "Au", "Au", "Au", "Au"], "cell": [[5.820903, 0.0, 0.0], [2.910452, 5.04105, 0.0], [-1.455226, 0.840175, 14.258242]], "positions": [[0.0, 0.0, 0.0], [1.455226, 2.520525, 0.0], [2.910452, 0.0, 0.0], [4.365677, 2.520525, 0.0], [1.455226, 0.840175, 2.376374], [2.910452, 3.3607, 2.376374], [4.365677, 0.840175, 2.376374], [5.820903, 3.3607, 2.376374], [2.910452, 1.68035, 4.752747], [4.365677, 4.200875, 4.752747], [5.820903, 1.68035, 4.752747], [7.276129, 4.200875, 4.752747], [4.365677, 2.520525, 7.129121], [5.820903, 5.04105, 7.129121], [1.455226, 2.520525, 7.129121], [2.910452, 5.04105, 7.129121], [5.820903, 3.3607, 9.505495], [4.365677, 0.840175, 9.505495], [2.910452, 3.3607, 9.505495], [1.455226, 0.840175, 9.505495], [1.455226, 4.200875, 11.881869], [0.0, 1.68035, 11.881869], [4.365677, 4.200875, 11.881869], [2.910452, 1.68035, 11.881869]]}, "relaxed_by_dft_angstrom": {"symbols": ["Au", "Au", "Au", "Au", "Au", "Au", "Au", "Au", "Ru", "Au", "Au", "Au", "Au", "Au", "Au", "Au", "Au", "Au", "Au", "Au", "Au", "Au", "Au", "Au"], "cell": [[5.820903, 0.0, 0.0], [2.910452, 5.04105, 0.0], [-1.455226, 0.840175, 14.258242]], "positions": [[-0.001431, 0.000826, 0.046998], [1.454704, 2.520827, 0.009165], [2.908368, 0.002732, 0.01188], [4.362269, 2.520964, 0.01188], [1.468032, 0.848395, 2.426814], [2.909737, 3.345499, 2.426814], [4.35171, 0.848239, 2.426648], [5.821001, 3.360644, 2.371059], [2.909817, 1.680716, 4.757147], [4.36509, 4.201214, 4.757235], [5.820157, 1.680834, 4.756506], [7.275337, 4.201279, 4.756506], [4.351938, 2.512552, 7.087323], [5.820938, 5.056936, 7.087323], [1.467699, 2.513324, 7.086255], [2.908202, 5.042349, 7.141351], [5.821708, 3.360235, 9.457016], [4.364719, 0.840728, 9.496844], [2.91096, 3.35707, 9.486612], [1.458624, 0.84155, 9.486612], [1.456172, 4.198381, 11.875805], [0.002632, 1.680778, 11.875805], [4.370664, 4.197996, 11.865116], [2.913598, 1.678533, 11.877711]]}}], "run_times": ["r²SCAN equation of state in the DFT code (1 atoms): 14 s on 16 vCPUs (Intel Xeon).", "vibrations with the learned potential PET-OMat (108 atoms): 68 s on 16 vCPUs (Intel Xeon).", "search for sites, and vibrations, with the learned potential PET-OMat (108 atoms): 126 s on 16 vCPUs (AMD EPYC).", "r²SCAN relaxation, 3 runs (24 to 108 atoms): 36 to 235 s each on 16 vCPUs (AMD EPYC, Intel Xeon).", "r²SCAN relaxation, 5 runs (24 to 108 atoms): 57 to 656 s each on 60 vCPUs (AMD EPYC).", "search for states of lower symmetry with the learned potential PET-OMat (24 atoms): 18 s on 16 vCPUs (AMD EPYC)."]}